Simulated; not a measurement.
{"material": "amorphous Ge₂₃As₁₇Se₆₀", "nominal_atomic_percent": {"As": 17.0, "Ge": 23.0, "Se": 60.0}, "how_its_cells_were_made": "A learned potential (a NEP) cooled 6 melts of about 100 atoms (starting temperature 1200 K) at 0.7 K/ps, under 0.3 GPa, and another, PET-MAD, annealed them. VASP, in r²SCAN+rVV10 without spin, then relaxed each glass's atoms and volume at 0 K. The melts were cooled under a load, which was chosen to bring six trial glasses near their measured densities. So fast a quench leaves more disorder than a real glass has, and the composition may really crystallise or unmix.", "cell": "Number 1 of 6. One cell's values scatter about the glass's.", "atoms_in_the_cell": {"As": 16, "Ge": 22, "Se": 58}, "structure": {"method": "A learned potential's quench, last relaxed in r²SCAN+rVV10 by our DFT code.", "cubic_cell_side_angstrom": 14.298, "positions_angstrom": {"As": [[5.72, 12.37, 3.07], [5.12, 2.94, 7.75], [4.04, 5.18, 4.82], [6.36, 7.9, 3.46], [13.2, 0.92, 3.28], [2.45, 11.36, 1.93], [6.96, 11.63, 10.96], [13.5, 0.78, 12.35], [7.22, 10.12, 7.45], [1.39, 6.51, 0.53], [3.36, 3.87, 0.78], [13.53, 2.77, 13.84], [5.06, 10.07, 8.66], [0.45, 1.76, 1.5], [8.7, 10.82, 9.34], [8.66, 13.64, 1.27]], "Ge": [[12.51, 5.38, 7.29], [3.23, 7.03, 8.28], [2.35, 0.2, 8.27], [10.34, 2.04, 11.59], [2.2, 7.45, 11.52], [8.41, 13.29, 12.01], [9.15, 10.54, 13.93], [3.26, 0.18, 0.29], [0.13, 13.54, 6.49], [12.34, 8.66, 5.62], [9.6, 3.74, 14.14], [12.37, 11.88, 4.21], [2.69, 8.59, 0.37], [14.18, 8.18, 8.76], [9.36, 7.06, 0.85], [10.78, 2.94, 5.22], [6.34, 5.01, 0.34], [1.51, 1.52, 11.73], [4.76, 12.42, 6.36], [7.88, 3.26, 6.2], [0.68, 6.04, 3.86], [10.55, 7.98, 8.81]], "Se": [[10.37, 12.24, 12.84], [1.88, 2.17, 9.49], [9.09, 4.06, 11.83], [7.07, 10.13, 12.78], [12.35, 8.84, 10.06], [10.67, 8.75, 14.03], [3.82, 9.38, 2.29], [1.24, 10.47, 0.07], [4.61, 13.81, 8.31], [7.81, 3.46, 1.36], [3.8, 10.28, 6.55], [7.09, 14.17, 13.77], [3.44, 4.6, 7.16], [12.18, 14.29, 6.7], [11.53, 2.6, 3.0], [0.96, 13.86, 0.56], [1.65, 1.01, 6.13], [11.88, 13.34, 2.43], [4.45, 12.4, 0.8], [3.55, 0.37, 12.24], [11.22, 12.18, 6.28], [5.78, 2.45, 5.46], [7.13, 12.25, 6.28], [8.67, 7.89, 3.02], [10.6, 1.57, 13.93], [2.83, 5.57, 10.3], [8.78, 8.58, 10.23], [1.26, 3.63, 12.75], [4.79, 4.06, 13.13], [12.5, 2.16, 10.59], [8.52, 11.27, 1.81], [4.2, 1.77, 1.75], [12.7, 3.13, 6.67], [1.69, 9.19, 9.94], [0.88, 12.67, 8.57], [0.22, 7.23, 12.85], [7.1, 14.28, 3.01], [9.25, 4.74, 4.96], [9.3, 1.35, 6.17], [4.76, 5.68, 1.97], [6.01, 6.51, 5.4], [12.57, 6.34, 5.02], [0.13, 5.8, 8.61], [2.51, 7.11, 4.89], [7.18, 4.1, 8.29], [9.07, 0.48, 10.31], [0.39, 12.11, 4.64], [11.96, 9.66, 3.51], [14.12, 7.42, 2.09], [4.05, 8.29, 12.74], [3.98, 13.48, 4.38], [11.09, 5.35, 0.69], [10.52, 5.62, 8.54], [7.56, 6.71, 13.58], [5.45, 7.76, 9.05], [0.02, 9.38, 6.7], [1.08, 3.86, 3.49], [10.22, 8.89, 6.62]]}}, "density": {"method": "The volume that VASP's r²SCAN+rVV10 gave after the learned potential's quench.", "known_error": "It was about 4% under the measured density in 32 chalcogenide glasses and films.", "g_per_cm3": 4.19}, "thermal_conductivity": {"method": "Calculated by the harmonic theory of Allen and Feldman, in r²SCAN+rVV10 without spin, by our plane-wave PAW DFT code. That relaxed the cell's atoms again at its volume, to 0.003 eV/Å, and found its force constants by perturbation theory, at 300 eV and Γ. They were interpolated to 4×4×4 wavevectors, with the long-ranged forces of the Born charges. A mode's diffusivity sums its couplings to the others by the heat flux, and we gave that sum's delta function a Gaussian's standard deviation of 0.42 meV, which is four spacings of the lower half of the modes. The modes have Bose–Einstein statistics, and the structure is frozen at every temperature. Anharmonicity, the long free paths of sound waves, any electrons' heat and a film's interfaces are left out.", "known_error": "It usually reads low, and it failed its check on changes. For about 35 chalcogenide glasses and films at room temperature, it gave a median of about 0.75 of the measured value, and 0.6 to 1.15 for eight in ten. Most bulk selenides read about 0.7, as did Ge₂Sb₂Te₅, the best-measured film, while one laboratory's films and two Te-rich glasses mostly read high. It followed the changes among bulk Ge–Ga–Se glasses, but among like tellurides it did worse than assuming none. Other temperatures are unchecked, and many such glasses soften or crystallise below 600 K.", "at_300_k_w_per_m_k": 0.136, "along_x_y_and_z_at_300_k_w_per_m_k": [0.14, 0.138, 0.13], "by_temperature_w_per_m_k": {"100 K": 0.12, "150 K": 0.129, "200 K": 0.133, "250 K": 0.135, "300 K": 0.136, "400 K": 0.137, "500 K": 0.138, "600 K": 0.138}}, "dielectric_response": {"method": "Perturbation theory in r²SCAN+rVV10 by our DFT code, on one shifted k-point, with the ions' part from the harmonic modes at Γ. One soft mode can dominate that part in a cell.", "known_error": "These weren't checked against measurements, and defect levels in a quenched cell's gap can inflate them. In 99 chalcogenide cells the electronic constant was a median 6% above that of a method in VASP, and the static one 9%.", "electronic_dielectric_constant": 7.0, "static_dielectric_constant": 11.3, "mean_born_charges_e": {"As": 1.07, "Ge": 2.35, "Se": -1.19}}, "run_times": ["r²SCAN+rVV10 relaxation, perturbation theory with a field and Allen–Feldman sums in our DFT code (96 atoms): 886 s on 16 vCPUs (AMD EPYC)."]}